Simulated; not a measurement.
{"formula": "C10H10Cl2N2O2", "space_group": "P2_1", "property": "orbital make-up of the electronic states", "method": {"name": "r²SCAN+rVV10, with Löwdin's projections of the states", "program": "our DFT code", "known_error": "In our tests on 61 crystals, our DFT code and VASP agreed within 0.05 eV on a centre and 1 point on a share nine times in ten, but another choice of orbitals often changes a share by 10 to 60% of itself, and typically moves a centre by 0.1 eV, or by 0.3 for an early metal's d and 0.7 for a metal's p."}, "notes": ["Our DFT code projects the states on free atoms' orbitals, made orthogonal by Löwdin's method, and our own script averages over energy, so counts and shares are approximate.", "A shell's centre is the mean energy of the middle 80% of its filled states, over all its element's atoms, and its marks are the means around their 10% and 90% points. Its count includes its share of the bonds, so a formally empty shell has one too.", "Energies are from the valence-band top, and states are counted down to −12 eV. A shell may have gaps between its marks, so its centre is a mean and needn't be a level. Weight in a distant band can pull a mark far out, and the centre too.", "The shares of the highest filled and the lowest empty state are means over any states that are degenerate with them. Those within 0.3 eV can differ, since a flatter band nearby can outweigh that state.", "The rest of the states lies in shells that aren't named, such as most elements' outer s, or in no orbital, as between the atoms.", "The remaining notes are on the crystal's structure and ground state.", "In a crystal of molecules, the gap in r²SCAN+rVV10 was typically 35 to 45% narrower than by G₀W₀ in our tests."], "caution": "Some of these results are doubtful; see the notes after them.", "values": {"filled_shells": {"C 2p": {"electrons_per_atom": 2.7, "centre_eV": -5.52, "lower_mark_eV": -9.7, "upper_mark_eV": -1.7}, "H 1s": {"electrons_per_atom": 0.7, "centre_eV": -6.13, "lower_mark_eV": -10.6, "upper_mark_eV": -3.4}, "O 2p": {"electrons_per_atom": 4.4, "centre_eV": -4.69, "lower_mark_eV": -8.8, "upper_mark_eV": -2.0}, "N 2p": {"electrons_per_atom": 3.2, "centre_eV": -5.92, "lower_mark_eV": -10.7, "upper_mark_eV": -1.5}, "Cl 3p": {"electrons_per_atom": 5.1, "centre_eV": -3.84, "lower_mark_eV": -7.4, "upper_mark_eV": -2.1}}, "shares_within_0.3_eV_of_the_valence_band_top_percent": {"C 2p": 59, "N 2p": 23, "Cl 3p": 12, "O 2p": 4, "the rest": 2}, "shares_within_0.3_eV_of_the_conduction_band_bottom_percent": {"C 2p": 44, "N 2p": 33, "O 2p": 16, "Cl 3p": 3, "H 1s": 1, "the rest": 4}, "shares_of_the_highest_filled_state_percent": {"C 2p": 58, "N 2p": 25, "Cl 3p": 12, "O 2p": 4, "the rest": 2}, "shares_of_the_lowest_empty_state_percent": {"C 2p": 39, "N 2p": 37, "O 2p": 16, "Cl 3p": 2, "H 1s": 1, "the rest": 4}}, "structure": {"cell": {"a": 4.441, "b": 9.26, "c": 13.35, "beta": 91.49}, "sites": [["C", "2a", 0.0031, 0, 0.2229], ["C", "2a", 0.0278, 0.0266, 0.7811], ["C", "2a", 0.0257, 0.0194, 0.3347], ["C", "2a", 0.0574, 0.0796, 0.684], ["C", "2a", 0.103, 0.5156, 0.3945], ["C", "2a", 0.1672, 0.4122, 0.2004], ["C", "2a", 0.2207, 0.8509, 0.1014], ["C", "2a", 0.2921, 0.3996, 0.3759], ["C", "2a", 0.3284, 0.3488, 0.2791], ["C", "2a", 0.4424, 0.7372, 0.0824], ["H", "2a", 0.0389, 0.4206, 0.6269], ["H", "2a", 0.057, 0.0984, 0.1819], ["H", "2a", 0.077, 0.5546, 0.4702], ["H", "2a", 0.1249, 0.6062, 0.643], ["H", "2a", 0.1755, 0.0361, 0.9308], ["H", "2a", 0.2102, 0.168, 0.6702], ["H", "2a", 0.1902, 0.373, 0.1245], ["H", "2a", 0.2198, 0.4628, 0.8018], ["H", "2a", 0.2541, 0.0482, 0.3594], ["H", "2a", 0.482, 0.2606, 0.2651], ["O", "2a", 0.0544, 0.9024, 0.0367], ["O", "2a", 0.2209, 0.8897, 0.1974], ["N", "2a", 0.1916, 0.0846, 0.8621], ["N", "2a", 0.3871, 0.1874, 0.8469], ["Cl", "2a", 0.4444, 0.6723, 0.9601], ["Cl", "2a", 0.4824, 0.3152, 0.4754]], "relaxed_in": "r²SCAN+rVV10", "starting_structure": "a measured one from the Crystallography Open Database"}, "ground_state": {"method": "r²SCAN+rVV10", "program": "our DFT code", "energy_above_hull_meV_per_atom": 334, "magnetic_order": "none"}, "notes_on_the_results": {"notes": ["What a shell has below the lowest energy that is counted, as in the 2s bands of N, O and F, is left out, so its count can be short. That limit may run through a band here, so the marks and centres of H 1s and N 2p may depend on it."]}, "run_times": {"this_property": ["Our DFT code, r²SCAN+rVV10 single point with density of states (52 atoms, 54 k-points, 390-point k-mesh for the density of states): 2.6 min on 16 vCPUs (AMD EPYC)."]}}